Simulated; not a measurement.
{"formula": "CmOI", "space_group": "P4/nmm", "property": "one free layer's structure and bands, and the energy to peel it off the crystal", "method": {"name": "r²SCAN+rVV10, with HSE06 for the gap that is marked so", "program": "dft", "known_error": "Layers with moments or a Hubbard U are all but untested against measurement, and in our tests of r²SCAN+rVV10 on others its exfoliation energies lay within the wide scatter of measurements for three crystals and 35% under the one measurement for a fourth, the gaps of 11 monolayers were on average a fifth narrower than tunnelling spectra give on a substrate (which itself narrows them), and the ionisation energies of three dichalcogenides were within 0.15 eV of the usual values on a substrate, so that with the narrow gaps their affinities came out 0.4 to 0.6 eV too large, while wide-gap BN's ionisation energy was 1.5 eV too small. Those tests were all without HSE06."}, "notes": ["The f electrons may fill other orbitals in each run in HSE06 or with spin–orbit coupling, which isn't checked, so those gaps are less sure.", "The layer's other figures leave out spin–orbit coupling.", "The free layer keeps the order of spins that it has within the crystal, and no other was tried.", "The shortest contact between the crystal's layers is I–I.", "The layer was relaxed with about 14 Å of vacuum between its images, keeping its symmetry, and wasn't tested for distortions or unstable vibrations. Its cell is converged to about 0.3% by its stress, with any steps made between relaxations in fixed cells.", "The space group and the ground state are the bulk crystal's, as are the sizes of the errors in the later notes, though their warnings about the method hold for the layer too.", "The remaining notes are on the crystal's structure and ground state.", "Nearly all the compounds of Cm from which the hull is built are copies of like elements' compounds, so a missing competing phase is likelier than usual.", "The gap in r²SCAN+rVV10 is typically 20 to 30% too narrow, by our tests.", "With spin–orbit coupling a gap in r²SCAN+rVV10 is usually too narrow, so it needn't be nearer the real one than the gap without.", "r²SCAN+rVV10 can choose the wrong magnetic order, or give one to a crystal that really has none."], "caution": "Some of these results are doubtful; see the notes after them.", "values": {"exfoliation_energy_meV_per_Å2": 16.8, "exfoliation_energy_meV_per_atom": 45, "layer_band_gap_eV": 3.42, "layer_gap_is_direct": false, "layer_least_direct_gap_eV": 3.59, "layer_valence_top_at": "X", "layer_conduction_bottom_at": "Γ", "layer_band_gap_hse06_eV": 4.62, "layer_band_gap_with_spin_orbit_eV": 3.26, "layer_ionisation_energy_eV": 6.53, "layer_electron_affinity_eV": 3.11, "layer_magnetic_order": "antiferromagnetic", "layer_thickness_between_outermost_nuclei_Å": 6.07, "layer_strain_when_freed_percent": 0.0, "layer_spacing_in_the_crystal_Å": 9.19, "shortest_contact_between_layers_Å": 4.24}, "structure": {"free_layer": {"layer_group_in_its_standard_setting": "p4/nmm", "cell": {"a": 4.008, "b": 4.008, "gamma": 90.0}, "columns": ["element", "x", "y", "height_Å", "moment_within_its_sphere_μB"], "atoms": [["Cm", 0.5, 0.5, -1.169, -6.36], ["Cm", 0.0, 0.0, 1.169, 6.36], ["O", 0.0, 0.5, 0.0, 0.0], ["O", 0.5, 0.0, 0.0, 0.0], ["I", 0.0, 0.0, -3.035, 0.01], ["I", 0.5, 0.5, 3.035, -0.01]], "relaxed_in": "r²SCAN+rVV10"}, "bulk_crystal": {"origin_choice": 2, "cell": {"a": 4.008, "c": 9.194}, "sites": [["Cm", "2c", 0.25, 0.25, 0.1271], ["O", "2a", 0.75, 0.25, 0], ["I", "2c", 0.25, 0.25, 0.6713]], "relaxed_in": "r²SCAN+rVV10", "starting_structure": "a guess, made by putting other elements into another crystal's structure, with its cell estimated from like compounds, by learned potentials and a fit to DFT's volumes"}}, "ground_state": {"method": "r²SCAN+rVV10", "program": "dft", "energy_above_hull_meV_per_atom": 0, "magnetic_order": "antiferromagnetic"}, "notes_on_the_results": {"notes": ["Where the edges lie is less sure than the gap, since other valleys may come close.", "In HSE06, by the DFT code, at the same positions and without spin–orbit coupling, the layer's gap is 4.62 eV. The crystal's gap in HSE06 is 4.43 eV.", "In the DFT code's r²SCAN+rVV10, the layer's gap is 3.26 eV with spin–orbit coupling and 3.42 eV without. The run with the coupling was started with the spins along the layer's normal.", "The layer keeps about the crystal's gap, which suggests that its f electrons fill the same orbitals. If they don't, the exfoliation energy may be far off."]}, "run_times": {"this_property": ["r²SCAN+rVV10 single point, 4 runs (6 atoms, spin-polarised): from 51 s to 1.9 min (both of those: 108 k-points) on 4 vCPUs (Intel Xeon), summing to 5.2 min.", "r²SCAN+rVV10 relaxation in a fixed cell, 2 runs (6 atoms, 36 k-points, spin-polarised, cell with vacuum, 4 steps): 2.1 to 2.7 min each on 4 vCPUs (Intel Xeon).", "r²SCAN+rVV10 single point with band energies, 2 runs (6 atoms, 36 k-points, bands at 48 k-points, spin-polarised, cell with vacuum): 29 to 30 s each on 16 vCPUs (Intel Xeon).", "r²SCAN+rVV10 single point with band energies, 5 runs (6 atoms, spin-polarised, cell with vacuum): from 51 s (25 k-points, bands at 10 k-points) to 1.8 min (36 k-points, bands at 23 k-points) on 4 vCPUs (Intel Xeon), summing to 6.0 min.", "HSE06 single point with band energies, 2 runs (6 atoms, spin-polarised): 43 s (36 k-points, bands at 3 k-points) and 2.4 min (25 k-points, bands at 5 k-points, cell with vacuum) on 16 vCPUs (Intel Xeon).", "r²SCAN+rVV10+SOC single point with band energies, 2 runs (6 atoms, 25 k-points, cell with vacuum): 54 s (bands at 10 k-points) and 79 s (with a search for the band edges over many further k-points) on 16 vCPUs (Intel Xeon).", "Together these used 2.7 vCPU-hours."]}}